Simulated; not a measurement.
{"formula": "RbKZn2AsP", "space_group": "P3m1", "property": "effective masses", "method": {"name": "r²SCAN+rVV10 without spin–orbit coupling or phonons, as the bare bands' conductivity masses, averaged over each edge's carriers at 300 K", "program": "The DFT code and BoltzTraP2 26.3.1", "known_error": "In our tests against HSE06 with spin–orbit coupling, r²SCAN's mean masses were 8% off for the electrons of 12 semiconductors and 13% off for the holes of nine, which were mostly too light."}, "notes": ["A carrier's mass is the harmonic mean over directions.", "The distance to the next band is the least at one k-point, among the states within 0.1 eV of the edge.", "Spin–orbit coupling splits a degenerate valence top, and can make the holes' density-of-states mass lighter.", "Values are capped at 50 mₑ. A heavier mass is only rough, and the interpolation's noise can make it far too light."], "caution": "The crystal's structure or ground state is in some doubt; see the notes after the results.", "structure": {"cell": {"a": 4.135, "c": 10.421}, "sites": [["Rb", "1a", 0, 0, 0], ["K", "1a", 0, 0, 0.4942], ["Zn", "1b", "1/3", "2/3", 0.2565], ["Zn", "1c", "2/3", "1/3", 0.7376], ["As", "1b", "1/3", "2/3", 0.7385], ["P", "1c", "2/3", "1/3", 0.2559]], "relaxed_in": "r²SCAN+rVV10", "starting_structure": "a calculated one from the Open Quantum Materials Database"}, "values": {"electron_mass_mₑ": 0.15, "electron_masses_by_direction_mₑ": {"in the ab plane": 0.12, "along c": 0.28}, "electron_density_of_states_mass_mₑ": 0.15, "effective_density_of_conduction_states_at_300_K_per_cm3": 1.4e+18, "conduction_bottom_at": "Γ", "distance_to_the_next_conduction_band_eV": 0.66, "hole_mass_mₑ": 0.43, "hole_masses_by_direction_mₑ": {"in the ab plane": 0.29, "along c": "over 50"}, "hole_density_of_states_mass_mₑ": 1.5, "effective_density_of_valence_states_at_300_K_per_cm3": 4.7e+19, "valence_top_at": "Γ", "distance_to_the_next_valence_band_eV": 0.0}, "ground_state": {"method": "r²SCAN+rVV10", "program": "dft", "energy_above_hull_meV_per_atom": 9, "magnetic_order": "none"}, "notes_on_the_results": {"notes": ["Holes, whose edge lies at Γ: 0.29 mₑ in the ab plane and 120 along c, with a harmonic mean of 0.43. Their density-of-states mass, with all bands and valleys, is 1.52 mₑ. Two bands meet at the edge, to within 5 meV.", "The remaining notes are on the crystal's structure and ground state.", "At its size, the gap in r²SCAN+rVV10 is typically 20 to 40% too narrow, by our tests, and can be under half the real one."]}, "run_times": {"this_property": ["r²SCAN+rVV10 single point with band energies, 3 runs (6 atoms, 144 k-points): from 18 s (bands at 50 k-points) to 29 s (bands at 137 k-points) on 4 vCPUs (Intel Xeon), summing to 74 s.", "r²SCAN+rVV10 single point with band energies, 3 runs (6 atoms, 144 k-points): from 9 s (bands at 320 k-points) to 11 s (bands at 183 k-points) on 16 vCPUs (Intel Xeon), summing to 30 s.", "BoltzTraP2, band interpolation and Boltzmann transport (6 atoms, 5 bands, 466 irreducible k-points): 23 s on 4 vCPUs (AMD EPYC).", "Together these used 14 vCPU-minutes."]}}